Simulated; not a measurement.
{"series": "on α-cristobalite SiO₂(101) with 4.9 single silanols per nm²: first MBr₄ binds at O–H and loses Br as HBr; and in this step H₂O replaces the grafted group's Br with OH, releasing HBr", "what_changes": "the central atom M", "about": "These values are gathered from the members' own records, and the series may have further members that aren't given here. A pair of members is compared in the methods that have both. The methods disagree on it if two put it in opposite orders, each by more than any stated margin, and it's otherwise too close to tell if one is within that margin. Signs are counted likewise. A percentage is null where the mean size is within the margin. Agreement between methods doesn't show that they're right.", "quantities": [{"quantity": "the barrier from the lowest earlier minimum on the surface to the saddle, in eV", "methods_and_checks": [{"for": ["Ge", "Sn", "Ti"], "about": "Plane-wave PAW DFT on slabs in VASP 6.6.1, with no zero-point terms. A learned potential proposed the structures, r²SCAN+rVV10 converged them, and any other method is a single point on those. This sort of step missed our check against measurements. Against 4 measured apparent activation energies, of silanes with silica's OH and of water with Al–CH₃, with zero-point terms added, r²SCAN+rVV10 was off by 0.27 eV on average (31% of their mean size), and too low in 2. On the same structures the error was 0.26 eV (30%) in HSE06-D3(BJ), 0.28 eV (33%) in rev-vdW-DF2, 0.48 eV (56%) in RPBE. Of 5 differences over 0.3 eV between those cases, r²SCAN+rVV10 had the right sign in 3, and was off by 0.45 eV (55%) on average. One reference was measured in supercritical CO₂, and one is our slope through two measured rates. No barrier of a metal precursor, or on a nitride, was checked. As a rough test of energies, one molecule's ligand exchanges in r²SCAN+rVV10 released this share of a whole cycle's measured heat, which includes the film's condensation: 72% for Al₂O₃. These checks, and any counts of repeated searches, are from calculations in our DFT code, another code. On our DFT code's structures for 81 cases, VASP's barriers and energies differed from that code's by a mean 0.016 eV in r²SCAN+rVV10 (1.4% of their mean size), by 0.009 eV or less in HSE06-D3(BJ) and RPBE (under 1%), and by 0.031 eV in rev-vdW-DF2 (3%). In the 38 quickest of 64 cases that were repeated whole, r²SCAN+rVV10's values differed by a median 0.013 eV (1%). But three of those searches ended with another path or site, and had values up to fourfold, or 1.5 eV, apart. RPBE has no dispersion term, so can put a state that dispersion binds, as it does a large adsorbed molecule, far too high. The methods' agreement is therefore also counted without it. A value “on a cluster” is a hybrid's on the slab, corrected to the named method on a cluster that is cut from it, and so isn't independent of that hybrid's."}, {"for": ["Zr"], "about": "Plane-wave PAW DFT on slabs in VASP 6.6.1, with no zero-point terms. A learned potential proposed the structures, r²SCAN+rVV10 converged them, and any other method is a single point on those. This sort of step missed our check against measurements. Against 4 measured apparent activation energies, of silanes with silica's OH and of water with Al–CH₃, with zero-point terms added, r²SCAN+rVV10 was off by 0.27 eV on average (31% of their mean size), and too low in 2. On the same structures the error was 0.26 eV (30%) in HSE06-D3(BJ), 0.28 eV (33%) in rev-vdW-DF2, 0.48 eV (56%) in RPBE. Of 5 differences over 0.3 eV between those cases, r²SCAN+rVV10 had the right sign in 3, and was off by 0.45 eV (55%) on average. One reference was measured in supercritical CO₂, and one is our slope through two measured rates. No barrier of a metal precursor, or on a nitride, was checked. As a rough test of energies, one molecule's ligand exchanges in r²SCAN+rVV10 released this share of a whole cycle's measured heat, which includes the film's condensation: 72% for Al₂O₃. These checks, and any counts of repeated searches, are from calculations in our DFT code, another code. On our DFT code's structures for 81 cases, VASP's barriers and energies differed from that code's by a mean 0.016 eV in r²SCAN+rVV10 (1.4% of their mean size), by 0.009 eV or less in HSE06-D3(BJ) and RPBE (under 1%), and by 0.031 eV in rev-vdW-DF2 (3%). In the 38 quickest of 64 cases that were repeated whole, r²SCAN+rVV10's values differed by a median 0.013 eV (1%). But three of those searches ended with another path or site, and had values up to fourfold, or 1.5 eV, apart. RPBE has no dispersion term, so can put a state that dispersion binds, as it does a large adsorbed molecule, far too high. The methods' agreement is therefore also counted without it."}], "members": [{"member": "Ge", "r²SCAN+rVV10": 0.92, "CCSD(T) on a cluster": 1.21, "HSE06-D3(BJ)": 1.05, "rev-vdW-DF2": 0.95, "RPBE": 1.23, "ωB97M-V on a cluster": 1.12}, {"member": "Sn", "r²SCAN+rVV10": 1.15, "CCSD(T) on a cluster": 1.26, "HSE06-D3(BJ)": 1.15, "rev-vdW-DF2": 1.06, "RPBE": 1.05, "ωB97M-V on a cluster": 1.29}, {"member": "Ti", "r²SCAN+rVV10": 0.91, "CCSD(T) on a cluster": 1.14, "HSE06-D3(BJ)": 0.95, "rev-vdW-DF2": 0.82, "RPBE": 0.8, "ωB97M-V on a cluster": 1.09}, {"member": "Zr", "note": "Its own record lists a doubt. Its saddle is very loose, or another motion's.", "r²SCAN+rVV10": 1.09, "HSE06-D3(BJ)": 1.05, "rev-vdW-DF2": 1.03, "RPBE": 1.16}], "agreement": {"margin": 0.03, "all methods but CCSD(T) on a cluster and RPBE and ωB97M-V on a cluster": {"on_each_member's_sign": {"agree": 4, "disagree": 0}, "on_each_pair's_order": {"agree": 3, "disagree": 0, "too_close_to_tell": 3}}, "all methods": {"on_each_member's_sign": {"agree": 4, "disagree": 0}, "on_each_pair's_order": {"agree": 2, "disagree": 3, "too_close_to_tell": 1}}, "HSE06-D3(BJ) against r²SCAN+rVV10": {"on_each_member's_sign": {"agree": 4, "disagree": 0}, "on_each_pair's_order": {"agree": 4, "disagree": 0, "too_close_to_tell": 2}, "mean_difference": 0.0325, "mean_absolute_difference_as_percent_of_the_mean_size": 5.2, "mean_absolute_difference_in_changes_between_members_as_percent_of_their_mean_size": 61.8}, "rev-vdW-DF2 against r²SCAN+rVV10": {"on_each_member's_sign": {"agree": 4, "disagree": 0}, "on_each_pair's_order": {"agree": 4, "disagree": 0, "too_close_to_tell": 2}, "mean_difference": -0.0525, "mean_absolute_difference_as_percent_of_the_mean_size": 6.6, "mean_absolute_difference_in_changes_between_members_as_percent_of_their_mean_size": 43.8}, "RPBE against r²SCAN+rVV10": {"on_each_member's_sign": {"agree": 4, "disagree": 0}, "on_each_pair's_order": {"agree": 2, "disagree": 3, "too_close_to_tell": 1}, "mean_difference": 0.0425, "mean_absolute_difference_as_percent_of_the_mean_size": 14.5, "mean_absolute_difference_in_changes_between_members_as_percent_of_their_mean_size": 160.7}, "CCSD(T) on a cluster against r²SCAN+rVV10": {"on_each_member's_sign": {"agree": 3, "disagree": 0}, "on_each_pair's_order": {"agree": 2, "disagree": 0, "too_close_to_tell": 1}, "mean_difference": 0.21, "mean_absolute_difference_as_percent_of_the_mean_size": 21.1, "mean_absolute_difference_in_changes_between_members_as_percent_of_their_mean_size": 75.0}, "ωB97M-V on a cluster against r²SCAN+rVV10": {"on_each_member's_sign": {"agree": 3, "disagree": 0}, "on_each_pair's_order": {"agree": 2, "disagree": 0, "too_close_to_tell": 1}, "mean_difference": 0.173, "mean_absolute_difference_as_percent_of_the_mean_size": 17.4, "mean_absolute_difference_in_changes_between_members_as_percent_of_their_mean_size": 25.0}}}, {"quantity": "the largest rise on the whole way from the reactants to the products, any desorption included, in eV", "methods_and_checks": [{"for": ["Ge", "Sn", "Ti"], "about": "Plane-wave PAW DFT on slabs in VASP 6.6.1, with no zero-point terms. A learned potential proposed the structures, r²SCAN+rVV10 converged them, and any other method is a single point on those. This sort of step missed our check against measurements. Against 4 measured apparent activation energies, of silanes with silica's OH and of water with Al–CH₃, with zero-point terms added, r²SCAN+rVV10 was off by 0.27 eV on average (31% of their mean size), and too low in 2. On the same structures the error was 0.26 eV (30%) in HSE06-D3(BJ), 0.28 eV (33%) in rev-vdW-DF2, 0.48 eV (56%) in RPBE. Of 5 differences over 0.3 eV between those cases, r²SCAN+rVV10 had the right sign in 3, and was off by 0.45 eV (55%) on average. One reference was measured in supercritical CO₂, and one is our slope through two measured rates. No barrier of a metal precursor, or on a nitride, was checked. As a rough test of energies, one molecule's ligand exchanges in r²SCAN+rVV10 released this share of a whole cycle's measured heat, which includes the film's condensation: 72% for Al₂O₃. These checks, and any counts of repeated searches, are from calculations in our DFT code, another code. On our DFT code's structures for 81 cases, VASP's barriers and energies differed from that code's by a mean 0.016 eV in r²SCAN+rVV10 (1.4% of their mean size), by 0.009 eV or less in HSE06-D3(BJ) and RPBE (under 1%), and by 0.031 eV in rev-vdW-DF2 (3%). In the 38 quickest of 64 cases that were repeated whole, r²SCAN+rVV10's values differed by a median 0.013 eV (1%). But three of those searches ended with another path or site, and had values up to fourfold, or 1.5 eV, apart. RPBE has no dispersion term, so can put a state that dispersion binds, as it does a large adsorbed molecule, far too high. The methods' agreement is therefore also counted without it. A value “on a cluster” is a hybrid's on the slab, corrected to the named method on a cluster that is cut from it, and so isn't independent of that hybrid's."}, {"for": ["Zr"], "about": "Plane-wave PAW DFT on slabs in VASP 6.6.1, with no zero-point terms. A learned potential proposed the structures, r²SCAN+rVV10 converged them, and any other method is a single point on those. This sort of step missed our check against measurements. Against 4 measured apparent activation energies, of silanes with silica's OH and of water with Al–CH₃, with zero-point terms added, r²SCAN+rVV10 was off by 0.27 eV on average (31% of their mean size), and too low in 2. On the same structures the error was 0.26 eV (30%) in HSE06-D3(BJ), 0.28 eV (33%) in rev-vdW-DF2, 0.48 eV (56%) in RPBE. Of 5 differences over 0.3 eV between those cases, r²SCAN+rVV10 had the right sign in 3, and was off by 0.45 eV (55%) on average. One reference was measured in supercritical CO₂, and one is our slope through two measured rates. No barrier of a metal precursor, or on a nitride, was checked. As a rough test of energies, one molecule's ligand exchanges in r²SCAN+rVV10 released this share of a whole cycle's measured heat, which includes the film's condensation: 72% for Al₂O₃. These checks, and any counts of repeated searches, are from calculations in our DFT code, another code. On our DFT code's structures for 81 cases, VASP's barriers and energies differed from that code's by a mean 0.016 eV in r²SCAN+rVV10 (1.4% of their mean size), by 0.009 eV or less in HSE06-D3(BJ) and RPBE (under 1%), and by 0.031 eV in rev-vdW-DF2 (3%). In the 38 quickest of 64 cases that were repeated whole, r²SCAN+rVV10's values differed by a median 0.013 eV (1%). But three of those searches ended with another path or site, and had values up to fourfold, or 1.5 eV, apart. RPBE has no dispersion term, so can put a state that dispersion binds, as it does a large adsorbed molecule, far too high. The methods' agreement is therefore also counted without it."}], "members": [{"member": "Ge", "r²SCAN+rVV10": 0.92, "CCSD(T) on a cluster": 1.21, "HSE06-D3(BJ)": 1.05, "rev-vdW-DF2": 0.95, "RPBE": 1.23, "ωB97M-V on a cluster": 1.12}, {"member": "Sn", "r²SCAN+rVV10": 1.56, "CCSD(T) on a cluster": 1.44, "HSE06-D3(BJ)": 1.55, "rev-vdW-DF2": 1.41, "RPBE": 1.05, "ωB97M-V on a cluster": 1.54}, {"member": "Ti", "r²SCAN+rVV10": 1.09, "CCSD(T) on a cluster": 1.14, "HSE06-D3(BJ)": 1.1, "rev-vdW-DF2": 0.95, "RPBE": 0.8, "ωB97M-V on a cluster": 1.09}, {"member": "Zr", "note": "Its own record lists a doubt.", "r²SCAN+rVV10": 1.35, "HSE06-D3(BJ)": 1.37, "rev-vdW-DF2": 1.25, "RPBE": 1.16}], "agreement": {"margin": 0.03, "all methods but CCSD(T) on a cluster and RPBE and ωB97M-V on a cluster": {"on_each_member's_sign": {"agree": 4, "disagree": 0}, "on_each_pair's_order": {"agree": 5, "disagree": 0, "too_close_to_tell": 1}}, "all methods": {"on_each_member's_sign": {"agree": 4, "disagree": 0}, "on_each_pair's_order": {"agree": 2, "disagree": 4}}, "HSE06-D3(BJ) against r²SCAN+rVV10": {"on_each_member's_sign": {"agree": 4, "disagree": 0}, "on_each_pair's_order": {"agree": 6, "disagree": 0}, "mean_difference": 0.0375, "mean_absolute_difference_as_percent_of_the_mean_size": 3.5, "mean_absolute_difference_in_changes_between_members_as_percent_of_their_mean_size": 19.7}, "rev-vdW-DF2 against r²SCAN+rVV10": {"on_each_member's_sign": {"agree": 4, "disagree": 0}, "on_each_pair's_order": {"agree": 5, "disagree": 0, "too_close_to_tell": 1}, "mean_difference": -0.09, "mean_absolute_difference_as_percent_of_the_mean_size": 8.5, "mean_absolute_difference_in_changes_between_members_as_percent_of_their_mean_size": 26.6}, "RPBE against r²SCAN+rVV10": {"on_each_member's_sign": {"agree": 4, "disagree": 0}, "on_each_pair's_order": {"agree": 2, "disagree": 4}, "mean_difference": -0.17, "mean_absolute_difference_as_percent_of_the_mean_size": 26.4, "mean_absolute_difference_in_changes_between_members_as_percent_of_their_mean_size": 117.4}, "CCSD(T) on a cluster against r²SCAN+rVV10": {"on_each_member's_sign": {"agree": 3, "disagree": 0}, "on_each_pair's_order": {"agree": 2, "disagree": 1}, "mean_difference": 0.0733, "mean_absolute_difference_as_percent_of_the_mean_size": 12.9, "mean_absolute_difference_in_changes_between_members_as_percent_of_their_mean_size": 64.1}, "ωB97M-V on a cluster against r²SCAN+rVV10": {"on_each_member's_sign": {"agree": 3, "disagree": 0}, "on_each_pair's_order": {"agree": 2, "disagree": 0, "too_close_to_tell": 1}, "mean_difference": 0.06, "mean_absolute_difference_as_percent_of_the_mean_size": 6.2, "mean_absolute_difference_in_changes_between_members_as_percent_of_their_mean_size": 34.4}}}, {"quantity": "the saddle's energy from the gas, in eV", "methods_and_checks": [{"for": ["Ge", "Sn", "Ti"], "about": "Plane-wave PAW DFT on slabs in VASP 6.6.1, with no zero-point terms. A learned potential proposed the structures, r²SCAN+rVV10 converged them, and any other method is a single point on those. This sort of step missed our check against measurements. Against 4 measured apparent activation energies, of silanes with silica's OH and of water with Al–CH₃, with zero-point terms added, r²SCAN+rVV10 was off by 0.27 eV on average (31% of their mean size), and too low in 2. On the same structures the error was 0.26 eV (30%) in HSE06-D3(BJ), 0.28 eV (33%) in rev-vdW-DF2, 0.48 eV (56%) in RPBE. Of 5 differences over 0.3 eV between those cases, r²SCAN+rVV10 had the right sign in 3, and was off by 0.45 eV (55%) on average. One reference was measured in supercritical CO₂, and one is our slope through two measured rates. No barrier of a metal precursor, or on a nitride, was checked. As a rough test of energies, one molecule's ligand exchanges in r²SCAN+rVV10 released this share of a whole cycle's measured heat, which includes the film's condensation: 72% for Al₂O₃. These checks, and any counts of repeated searches, are from calculations in our DFT code, another code. On our DFT code's structures for 81 cases, VASP's barriers and energies differed from that code's by a mean 0.016 eV in r²SCAN+rVV10 (1.4% of their mean size), by 0.009 eV or less in HSE06-D3(BJ) and RPBE (under 1%), and by 0.031 eV in rev-vdW-DF2 (3%). In the 38 quickest of 64 cases that were repeated whole, r²SCAN+rVV10's values differed by a median 0.013 eV (1%). But three of those searches ended with another path or site, and had values up to fourfold, or 1.5 eV, apart. RPBE has no dispersion term, so can put a state that dispersion binds, as it does a large adsorbed molecule, far too high. The methods' agreement is therefore also counted without it. A value “on a cluster” is a hybrid's on the slab, corrected to the named method on a cluster that is cut from it, and so isn't independent of that hybrid's."}, {"for": ["Zr"], "about": "Plane-wave PAW DFT on slabs in VASP 6.6.1, with no zero-point terms. A learned potential proposed the structures, r²SCAN+rVV10 converged them, and any other method is a single point on those. This sort of step missed our check against measurements. Against 4 measured apparent activation energies, of silanes with silica's OH and of water with Al–CH₃, with zero-point terms added, r²SCAN+rVV10 was off by 0.27 eV on average (31% of their mean size), and too low in 2. On the same structures the error was 0.26 eV (30%) in HSE06-D3(BJ), 0.28 eV (33%) in rev-vdW-DF2, 0.48 eV (56%) in RPBE. Of 5 differences over 0.3 eV between those cases, r²SCAN+rVV10 had the right sign in 3, and was off by 0.45 eV (55%) on average. One reference was measured in supercritical CO₂, and one is our slope through two measured rates. No barrier of a metal precursor, or on a nitride, was checked. As a rough test of energies, one molecule's ligand exchanges in r²SCAN+rVV10 released this share of a whole cycle's measured heat, which includes the film's condensation: 72% for Al₂O₃. These checks, and any counts of repeated searches, are from calculations in our DFT code, another code. On our DFT code's structures for 81 cases, VASP's barriers and energies differed from that code's by a mean 0.016 eV in r²SCAN+rVV10 (1.4% of their mean size), by 0.009 eV or less in HSE06-D3(BJ) and RPBE (under 1%), and by 0.031 eV in rev-vdW-DF2 (3%). In the 38 quickest of 64 cases that were repeated whole, r²SCAN+rVV10's values differed by a median 0.013 eV (1%). But three of those searches ended with another path or site, and had values up to fourfold, or 1.5 eV, apart. RPBE has no dispersion term, so can put a state that dispersion binds, as it does a large adsorbed molecule, far too high. The methods' agreement is therefore also counted without it."}], "members": [{"member": "Ge", "r²SCAN+rVV10": 0.17, "CCSD(T) on a cluster": 0.49, "HSE06-D3(BJ)": 0.32, "rev-vdW-DF2": 0.27, "RPBE": 0.86, "ωB97M-V on a cluster": 0.39}, {"member": "Sn", "r²SCAN+rVV10": 0.11, "CCSD(T) on a cluster": 0.39, "HSE06-D3(BJ)": 0.25, "rev-vdW-DF2": 0.2, "RPBE": 0.72, "ωB97M-V on a cluster": 0.34}, {"member": "Ti", "r²SCAN+rVV10": -0.16, "CCSD(T) on a cluster": 0.15, "HSE06-D3(BJ)": -0.04, "rev-vdW-DF2": -0.08, "RPBE": 0.5, "ωB97M-V on a cluster": 0.05}, {"member": "Zr", "note": "Its own record lists a doubt. Its saddle is very loose, or another motion's.", "r²SCAN+rVV10": 0.08, "HSE06-D3(BJ)": 0.15, "rev-vdW-DF2": 0.12, "RPBE": 0.67}], "agreement": {"margin": 0.03, "all methods but CCSD(T) on a cluster and RPBE and ωB97M-V on a cluster": {"on_each_member's_sign": {"agree": 4, "disagree": 0}, "on_each_pair's_order": {"agree": 5, "disagree": 0, "too_close_to_tell": 1}}, "all methods": {"on_each_member's_sign": {"agree": 3, "disagree": 1}, "on_each_pair's_order": {"agree": 5, "disagree": 0, "too_close_to_tell": 1}}, "HSE06-D3(BJ) against r²SCAN+rVV10": {"on_each_member's_sign": {"agree": 4, "disagree": 0}, "on_each_pair's_order": {"agree": 5, "disagree": 0, "too_close_to_tell": 1}, "mean_difference": 0.12, "mean_absolute_difference_as_percent_of_the_mean_size": 92.3, "mean_absolute_difference_in_changes_between_members_as_percent_of_their_mean_size": 25.5}, "rev-vdW-DF2 against r²SCAN+rVV10": {"on_each_member's_sign": {"agree": 4, "disagree": 0}, "on_each_pair's_order": {"agree": 5, "disagree": 0, "too_close_to_tell": 1}, "mean_difference": 0.0775, "mean_absolute_difference_as_percent_of_the_mean_size": 59.6, "mean_absolute_difference_in_changes_between_members_as_percent_of_their_mean_size": 18.6}, "RPBE against r²SCAN+rVV10": {"on_each_member's_sign": {"agree": 3, "disagree": 1}, "on_each_pair's_order": {"agree": 5, "disagree": 0, "too_close_to_tell": 1}, "mean_difference": 0.637, "mean_absolute_difference_as_percent_of_the_mean_size": 490.4, "mean_absolute_difference_in_changes_between_members_as_percent_of_their_mean_size": 34.3}, "CCSD(T) on a cluster against r²SCAN+rVV10": {"on_each_member's_sign": {"agree": 2, "disagree": 1}, "on_each_pair's_order": {"agree": 3, "disagree": 0}, "mean_difference": 0.303, "mean_absolute_difference_as_percent_of_the_mean_size": 206.8, "mean_absolute_difference_in_changes_between_members_as_percent_of_their_mean_size": 12.1}, "ωB97M-V on a cluster against r²SCAN+rVV10": {"on_each_member's_sign": {"agree": 2, "disagree": 1}, "on_each_pair's_order": {"agree": 3, "disagree": 0}, "mean_difference": 0.22, "mean_absolute_difference_as_percent_of_the_mean_size": 150.0, "mean_absolute_difference_in_changes_between_members_as_percent_of_their_mean_size": 6.1}}}, {"quantity": "the adsorption energy, in eV", "methods_and_checks": [{"for": ["Ge", "Sn", "Ti"], "about": "Plane-wave PAW DFT on slabs in VASP 6.6.1, with no zero-point terms. A learned potential proposed the structures, r²SCAN+rVV10 converged them, and any other method is a single point on those. This sort of step missed our check against measurements. Against 4 measured apparent activation energies, of silanes with silica's OH and of water with Al–CH₃, with zero-point terms added, r²SCAN+rVV10 was off by 0.27 eV on average (31% of their mean size), and too low in 2. On the same structures the error was 0.26 eV (30%) in HSE06-D3(BJ), 0.28 eV (33%) in rev-vdW-DF2, 0.48 eV (56%) in RPBE. Of 5 differences over 0.3 eV between those cases, r²SCAN+rVV10 had the right sign in 3, and was off by 0.45 eV (55%) on average. One reference was measured in supercritical CO₂, and one is our slope through two measured rates. No barrier of a metal precursor, or on a nitride, was checked. As a rough test of energies, one molecule's ligand exchanges in r²SCAN+rVV10 released this share of a whole cycle's measured heat, which includes the film's condensation: 72% for Al₂O₃. These checks, and any counts of repeated searches, are from calculations in our DFT code, another code. On our DFT code's structures for 81 cases, VASP's barriers and energies differed from that code's by a mean 0.016 eV in r²SCAN+rVV10 (1.4% of their mean size), by 0.009 eV or less in HSE06-D3(BJ) and RPBE (under 1%), and by 0.031 eV in rev-vdW-DF2 (3%). In the 38 quickest of 64 cases that were repeated whole, r²SCAN+rVV10's values differed by a median 0.013 eV (1%). But three of those searches ended with another path or site, and had values up to fourfold, or 1.5 eV, apart. RPBE has no dispersion term, so can put a state that dispersion binds, as it does a large adsorbed molecule, far too high. The methods' agreement is therefore also counted without it. A value “on a cluster” is a hybrid's on the slab, corrected to the named method on a cluster that is cut from it, and so isn't independent of that hybrid's."}, {"for": ["Zr"], "about": "Plane-wave PAW DFT on slabs in VASP 6.6.1, with no zero-point terms. A learned potential proposed the structures, r²SCAN+rVV10 converged them, and any other method is a single point on those. This sort of step missed our check against measurements. Against 4 measured apparent activation energies, of silanes with silica's OH and of water with Al–CH₃, with zero-point terms added, r²SCAN+rVV10 was off by 0.27 eV on average (31% of their mean size), and too low in 2. On the same structures the error was 0.26 eV (30%) in HSE06-D3(BJ), 0.28 eV (33%) in rev-vdW-DF2, 0.48 eV (56%) in RPBE. Of 5 differences over 0.3 eV between those cases, r²SCAN+rVV10 had the right sign in 3, and was off by 0.45 eV (55%) on average. One reference was measured in supercritical CO₂, and one is our slope through two measured rates. No barrier of a metal precursor, or on a nitride, was checked. As a rough test of energies, one molecule's ligand exchanges in r²SCAN+rVV10 released this share of a whole cycle's measured heat, which includes the film's condensation: 72% for Al₂O₃. These checks, and any counts of repeated searches, are from calculations in our DFT code, another code. On our DFT code's structures for 81 cases, VASP's barriers and energies differed from that code's by a mean 0.016 eV in r²SCAN+rVV10 (1.4% of their mean size), by 0.009 eV or less in HSE06-D3(BJ) and RPBE (under 1%), and by 0.031 eV in rev-vdW-DF2 (3%). In the 38 quickest of 64 cases that were repeated whole, r²SCAN+rVV10's values differed by a median 0.013 eV (1%). But three of those searches ended with another path or site, and had values up to fourfold, or 1.5 eV, apart. RPBE has no dispersion term, so can put a state that dispersion binds, as it does a large adsorbed molecule, far too high. The methods' agreement is therefore also counted without it."}], "members": [{"member": "Ge", "r²SCAN+rVV10": -0.74, "CCSD(T) on a cluster": -0.72, "HSE06-D3(BJ)": -0.73, "rev-vdW-DF2": -0.68, "RPBE": -0.37, "ωB97M-V on a cluster": -0.73}, {"member": "Sn", "r²SCAN+rVV10": -1.04, "CCSD(T) on a cluster": -0.87, "HSE06-D3(BJ)": -0.89, "rev-vdW-DF2": -0.86, "RPBE": -0.33, "ωB97M-V on a cluster": -0.95}, {"member": "Ti", "r²SCAN+rVV10": -1.07, "CCSD(T) on a cluster": -0.99, "HSE06-D3(BJ)": -0.99, "rev-vdW-DF2": -0.9, "RPBE": -0.31, "ωB97M-V on a cluster": -1.04}, {"member": "Zr", "note": "Its own record lists a doubt.", "r²SCAN+rVV10": -1.02, "HSE06-D3(BJ)": -0.9, "rev-vdW-DF2": -0.91, "RPBE": -0.5}], "agreement": {"margin": 0.03, "all methods but CCSD(T) on a cluster and RPBE and ωB97M-V on a cluster": {"on_each_member's_sign": {"agree": 4, "disagree": 0}, "on_each_pair's_order": {"agree": 3, "disagree": 0, "too_close_to_tell": 3}}, "all methods": {"on_each_member's_sign": {"agree": 4, "disagree": 0}, "on_each_pair's_order": {"agree": 1, "disagree": 3, "too_close_to_tell": 2}}, "HSE06-D3(BJ) against r²SCAN+rVV10": {"on_each_member's_sign": {"agree": 4, "disagree": 0}, "on_each_pair's_order": {"agree": 4, "disagree": 0, "too_close_to_tell": 2}, "mean_difference": 0.09, "mean_absolute_difference_as_percent_of_the_mean_size": 9.3, "mean_absolute_difference_in_changes_between_members_as_percent_of_their_mean_size": 45.5}, "rev-vdW-DF2 against r²SCAN+rVV10": {"on_each_member's_sign": {"agree": 4, "disagree": 0}, "on_each_pair's_order": {"agree": 3, "disagree": 0, "too_close_to_tell": 3}, "mean_difference": 0.13, "mean_absolute_difference_as_percent_of_the_mean_size": 13.4, "mean_absolute_difference_in_changes_between_members_as_percent_of_their_mean_size": 41.6}, "RPBE against r²SCAN+rVV10": {"on_each_member's_sign": {"agree": 4, "disagree": 0}, "on_each_pair's_order": {"agree": 1, "disagree": 3, "too_close_to_tell": 2}, "mean_difference": 0.59, "mean_absolute_difference_as_percent_of_the_mean_size": 61.0, "mean_absolute_difference_in_changes_between_members_as_percent_of_their_mean_size": 134.7}, "CCSD(T) on a cluster against r²SCAN+rVV10": {"on_each_member's_sign": {"agree": 3, "disagree": 0}, "on_each_pair's_order": {"agree": 2, "disagree": 0, "too_close_to_tell": 1}, "mean_difference": 0.09, "mean_absolute_difference_as_percent_of_the_mean_size": 9.5, "mean_absolute_difference_in_changes_between_members_as_percent_of_their_mean_size": 45.5}, "ωB97M-V on a cluster against r²SCAN+rVV10": {"on_each_member's_sign": {"agree": 3, "disagree": 0}, "on_each_pair's_order": {"agree": 2, "disagree": 0, "too_close_to_tell": 1}, "mean_difference": 0.0433, "mean_absolute_difference_as_percent_of_the_mean_size": 4.6, "mean_absolute_difference_in_changes_between_members_as_percent_of_their_mean_size": 24.2}}}, {"quantity": "the reaction energy, in eV", "methods_and_checks": [{"for": ["Ge", "Sn", "Ti"], "about": "Plane-wave PAW DFT on slabs in VASP 6.6.1, with no zero-point terms. A learned potential proposed the structures, r²SCAN+rVV10 converged them, and any other method is a single point on those. This sort of step missed our check against measurements. Against 4 measured apparent activation energies, of silanes with silica's OH and of water with Al–CH₃, with zero-point terms added, r²SCAN+rVV10 was off by 0.27 eV on average (31% of their mean size), and too low in 2. On the same structures the error was 0.26 eV (30%) in HSE06-D3(BJ), 0.28 eV (33%) in rev-vdW-DF2, 0.48 eV (56%) in RPBE. Of 5 differences over 0.3 eV between those cases, r²SCAN+rVV10 had the right sign in 3, and was off by 0.45 eV (55%) on average. One reference was measured in supercritical CO₂, and one is our slope through two measured rates. No barrier of a metal precursor, or on a nitride, was checked. As a rough test of energies, one molecule's ligand exchanges in r²SCAN+rVV10 released this share of a whole cycle's measured heat, which includes the film's condensation: 72% for Al₂O₃. These checks, and any counts of repeated searches, are from calculations in our DFT code, another code. On our DFT code's structures for 81 cases, VASP's barriers and energies differed from that code's by a mean 0.016 eV in r²SCAN+rVV10 (1.4% of their mean size), by 0.009 eV or less in HSE06-D3(BJ) and RPBE (under 1%), and by 0.031 eV in rev-vdW-DF2 (3%). In the 38 quickest of 64 cases that were repeated whole, r²SCAN+rVV10's values differed by a median 0.013 eV (1%). But three of those searches ended with another path or site, and had values up to fourfold, or 1.5 eV, apart. RPBE has no dispersion term, so can put a state that dispersion binds, as it does a large adsorbed molecule, far too high. The methods' agreement is therefore also counted without it. A value “on a cluster” is a hybrid's on the slab, corrected to the named method on a cluster that is cut from it, and so isn't independent of that hybrid's."}, {"for": ["Zr"], "about": "Plane-wave PAW DFT on slabs in VASP 6.6.1, with no zero-point terms. A learned potential proposed the structures, r²SCAN+rVV10 converged them, and any other method is a single point on those. This sort of step missed our check against measurements. Against 4 measured apparent activation energies, of silanes with silica's OH and of water with Al–CH₃, with zero-point terms added, r²SCAN+rVV10 was off by 0.27 eV on average (31% of their mean size), and too low in 2. On the same structures the error was 0.26 eV (30%) in HSE06-D3(BJ), 0.28 eV (33%) in rev-vdW-DF2, 0.48 eV (56%) in RPBE. Of 5 differences over 0.3 eV between those cases, r²SCAN+rVV10 had the right sign in 3, and was off by 0.45 eV (55%) on average. One reference was measured in supercritical CO₂, and one is our slope through two measured rates. No barrier of a metal precursor, or on a nitride, was checked. As a rough test of energies, one molecule's ligand exchanges in r²SCAN+rVV10 released this share of a whole cycle's measured heat, which includes the film's condensation: 72% for Al₂O₃. These checks, and any counts of repeated searches, are from calculations in our DFT code, another code. On our DFT code's structures for 81 cases, VASP's barriers and energies differed from that code's by a mean 0.016 eV in r²SCAN+rVV10 (1.4% of their mean size), by 0.009 eV or less in HSE06-D3(BJ) and RPBE (under 1%), and by 0.031 eV in rev-vdW-DF2 (3%). In the 38 quickest of 64 cases that were repeated whole, r²SCAN+rVV10's values differed by a median 0.013 eV (1%). But three of those searches ended with another path or site, and had values up to fourfold, or 1.5 eV, apart. RPBE has no dispersion term, so can put a state that dispersion binds, as it does a large adsorbed molecule, far too high. The methods' agreement is therefore also counted without it."}], "members": [{"member": "Ge", "r²SCAN+rVV10": 0.18, "CCSD(T) on a cluster": 0.18, "HSE06-D3(BJ)": 0.29, "rev-vdW-DF2": 0.24, "RPBE": 0.22, "ωB97M-V on a cluster": 0.21}, {"member": "Sn", "r²SCAN+rVV10": 0.52, "CCSD(T) on a cluster": 0.56, "HSE06-D3(BJ)": 0.65, "rev-vdW-DF2": 0.55, "RPBE": 0.56, "ωB97M-V on a cluster": 0.59}, {"member": "Ti", "r²SCAN+rVV10": 0.02, "CCSD(T) on a cluster": 0.08, "HSE06-D3(BJ)": 0.11, "rev-vdW-DF2": 0.05, "RPBE": 0.11, "ωB97M-V on a cluster": 0.01}, {"member": "Zr", "note": "Its own record lists a doubt.", "r²SCAN+rVV10": 0.26, "HSE06-D3(BJ)": 0.35, "rev-vdW-DF2": 0.24, "RPBE": 0.13}], "agreement": {"margin": 0.03, "all methods but CCSD(T) on a cluster and RPBE and ωB97M-V on a cluster": {"on_each_member's_sign": {"agree": 3, "disagree": 0, "too_close_to_tell": 1}, "on_each_pair's_order": {"agree": 5, "disagree": 0, "too_close_to_tell": 1}}, "all methods": {"on_each_member's_sign": {"agree": 3, "disagree": 0, "too_close_to_tell": 1}, "on_each_pair's_order": {"agree": 4, "disagree": 1, "too_close_to_tell": 1}}, "HSE06-D3(BJ) against r²SCAN+rVV10": {"on_each_member's_sign": {"agree": 3, "disagree": 0, "too_close_to_tell": 1}, "on_each_pair's_order": {"agree": 6, "disagree": 0}, "mean_difference": 0.105, "mean_absolute_difference_as_percent_of_the_mean_size": 42.9, "mean_absolute_difference_in_changes_between_members_as_percent_of_their_mean_size": 8.9}, "rev-vdW-DF2 against r²SCAN+rVV10": {"on_each_member's_sign": {"agree": 3, "disagree": 0, "too_close_to_tell": 1}, "on_each_pair's_order": {"agree": 5, "disagree": 0, "too_close_to_tell": 1}, "mean_difference": 0.025, "mean_absolute_difference_as_percent_of_the_mean_size": 14.3, "mean_absolute_difference_in_changes_between_members_as_percent_of_their_mean_size": 15.2}, "RPBE against r²SCAN+rVV10": {"on_each_member's_sign": {"agree": 3, "disagree": 0, "too_close_to_tell": 1}, "on_each_pair's_order": {"agree": 4, "disagree": 1, "too_close_to_tell": 1}, "mean_difference": 0.01, "mean_absolute_difference_as_percent_of_the_mean_size": 30.6, "mean_absolute_difference_in_changes_between_members_as_percent_of_their_mean_size": 41.8}, "CCSD(T) on a cluster against r²SCAN+rVV10": {"on_each_member's_sign": {"agree": 2, "disagree": 0, "too_close_to_tell": 1}, "on_each_pair's_order": {"agree": 3, "disagree": 0}, "mean_difference": 0.0333, "mean_absolute_difference_as_percent_of_the_mean_size": 13.9, "mean_absolute_difference_in_changes_between_members_as_percent_of_their_mean_size": 12.0}, "ωB97M-V on a cluster against r²SCAN+rVV10": {"on_each_member's_sign": {"agree": 2, "disagree": 0, "too_close_to_tell": 1}, "on_each_pair's_order": {"agree": 3, "disagree": 0}, "mean_difference": 0.03, "mean_absolute_difference_as_percent_of_the_mean_size": 15.3, "mean_absolute_difference_in_changes_between_members_as_percent_of_their_mean_size": 16.0}}}]}